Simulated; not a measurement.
{"formula": "Bi3Te4", "space_group": "C2/m", "property": "electric field gradients and quadrupole couplings", "method": {"name": "r²SCAN+rVV10", "program": "dft", "known_error": "In our tests on 74 crystals, 83 quadrupole couplings of various elements lay typically 10% from the measured ones, and within 25% four times in five, though small ones can be far off."}, "notes": ["The gradients are for atoms at rest. Vzz is the tensor's principal value of largest size. A coupling is the size of eQVzz/h, for the isotope's tabulated quadrupole moment Q (Stone, IAEA, INDC(NDS)-0833, 2021, and for Bi arXiv:2503.19488). A site's number counts its element's sites in the structure's order. The gradients are calculated with harder PAW data than usual, which can change the gradients at elements other than Bi by about a tenth.", "Spin–orbit coupling is left out, which can move the gradients at and beside Bi and Te. In our tests it moved some heavy elements' by next to nothing, and Bi's in Bi₂Se₃ by over half."], "caution": "Some of these results are doubtful; see the notes after them.", "structure": {"cell": {"a": 16.607, "b": 4.321, "c": 7.822, "beta": 113.48}, "sites": [["Bi", "2a", 0, 0, 0], ["Bi", "4i", 0.2594, 0, 0.2781], ["Te", "4i", 0.1242, 0, 0.4586], ["Te", "4i", 0.371, 0, 0.0271]], "relaxed_in": "r²SCAN+rVV10", "starting_structure": "a calculated one from the Alexandria database"}, "values": {"sites": {"Bi1": {"Vzz_1e21_V_per_m2": -54.6, "asymmetry": 0.24, "Vzz_axis": "at 78° to its shortest bond (to Te)", "isotope": "209Bi", "quadrupole_coupling_size_MHz": 557, "highest_NQR_line_MHz": 92.5}, "Bi2": {"Vzz_1e21_V_per_m2": -16.2, "asymmetry": 0.66, "Vzz_axis": "along b", "isotope": "209Bi", "quadrupole_coupling_size_MHz": 166, "highest_NQR_line_MHz": 26.6}, "Te1": {"Vzz_1e21_V_per_m2": 14.3, "asymmetry": 0.31}, "Te2": {"Vzz_1e21_V_per_m2": -13.1, "asymmetry": 0.4}}}, "ground_state": {"method": "r²SCAN+rVV10", "program": "dft", "energy_above_hull_meV_per_atom": 107, "magnetic_order": "none"}, "notes_on_the_results": {"notes": ["By Löwdin's projections, Bi1's p orbital along the axis of Vzz holds 1.07 electrons, and the two across it 0.83 each on average; Bi2's p orbital along the axis of Vzz holds 0.92 electrons, and the two across it 0.86 each on average. These counts move charge from anions to cations, so they compare only between sites with like neighbours, and to about 0.03 electron. In our tests such counts followed large changes of a gradient, but not always those of about 10%.", "At Te1 and Te2, a coarser mesh of k-points may change the gradient by up to a quarter, or by 0.04 × 10²¹ V/m² where it is small.", "The remaining notes are on the crystal's structure and ground state.", "Another structure of this formula, one built by analogy with a form of Bi₃Se₄, in space group R-3m, lies 37 meV per atom below the crystal.", "Spin–orbit coupling takes the ground state's density of states at the Fermi level from 0.38 to 0.50 per eV per atom."]}, "run_times": {"this_property": ["r²SCAN+rVV10 single point with electric field gradients, 2 runs (7 atoms, 800 eV cutoff): 50 s (864 k-points) and 83 s (1,536 k-points) on 16 vCPUs (AMD EPYC).", "r²SCAN+rVV10 single point (7 atoms, 384 k-points): 18 s on 16 vCPUs (AMD EPYC).", "Together these used 40 vCPU-minutes."]}}